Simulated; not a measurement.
{"formula": "Mg2ZnF6", "space_group": "P-3m1", "property": "relaxed structure and formation energy", "method": {"name": "r²SCAN", "program": "dft", "known_error": "On oxides and halides in our tests, it missed measured formation enthalpies by 0.07 eV per atom and volumes by 1% on average. Its competing phases and elements may have used any of our builds. Put on one zero, their energies agreed within 0.13 meV per atom in nine of ten, but about one magnetic run in fifty ended in another state."}, "notes": ["A learned potential took the relaxation's first steps, and DFT finished it. No distortion of lower symmetry was looked for, except any that an order of spins or orbitals brings, so the crystal may be unstable against one.", "The hull is built from a list of measured and predicted phases of these elements, in the same method. Most of those were relaxed by a learned potential and then loosely by DFT, which in a few left the potential's cell as it was.", "A label such as Zn1 counts that element's sites, in the structure's order.", "The formation energy is relative to hcp Mg, hcp Zn and F₂ molecules.", "Our list of phases has no other structure of this formula, so none was compared.", "The gap of a halide in r²SCAN is typically 25 to 35% too narrow, by our tests."], "values": {"formation_energy_eV_per_atom": -3.349, "energy_above_hull_meV_per_atom": 72, "cohesive_energy_eV_per_atom": 4.48, "band_gap_eV": 6.22, "gap_is_direct": false, "least_direct_gap_eV": 6.26, "density_g_per_cm3": 3.75, "volume_Å3_per_atom": 11.22, "magnetic_order": "none", "dimensions_of_bonding": 3, "is_polar": false, "nearest_neighbours_Å": {"Mg–F": 1.97, "Zn–F": 2.03}, "neighbours": {"Mg": "6 F (4 at 1.97 and 2 at 2.02 Å) [MgF₆ octahedron, angles 81 to 97°]", "Zn1": "6 F at 2.03 Å [ZnF₆ octahedron, angles 80 to 100°]", "Zn2": "6 F (3 at 2.05 and 3 at 2.08 Å) [ZnF₆ octahedron, angles 87 to 93°]", "F1": "2 Mg at 1.97 Å and 1 Zn at 2.03 Å", "F2": "2 Mg at 2.02 Å and 1 Zn at 2.05 Å", "F3": "2 Mg at 1.97 Å and 1 Zn at 2.08 Å"}, "shortest_distances_of_other_pairs_Å": {"Mg–Mg": 2.89, "Mg–Zn": 3.04}, "lowest_mixture_of_other_formulas": [{"formula": "MgF2", "space_group": "P4_2/mnm", "share_of_atoms": 0.667, "formation_energy_eV_per_atom": -3.835, "structure_is_from": "the Materials Project"}, {"formula": "ZnF2", "space_group": "P4_2/mnm", "share_of_atoms": 0.333, "formation_energy_eV_per_atom": -2.591, "structure_is_from": "the Materials Project"}], "energy_above_that_mixture_meV_per_atom": 72}, "structure": {"cell": {"a": 8.958, "c": 4.358}, "sites": [["Mg", "6g", 0.3389, 0, 0], ["Zn", "1a", 0, 0, 0], ["Zn", "2d", "1/3", "2/3", 0.4975], ["F", "6i", 0.1155, 0.8845, 0.7831], ["F", "6i", 0.2225, 0.7775, 0.2415], ["F", "6i", 0.4454, 0.5546, 0.7607]], "relaxed_in": "r²SCAN", "before_relaxation": {"source": "a calculated one from the Alexandria database", "space_group": "P-3m1", "cell": {"a": 9.107, "c": 4.46}, "sites": [["Mg", "6g", 0.3396, 0, 0], ["Zn", "1a", 0, 0, 0], ["Zn", "2d", "1/3", "2/3", 0.4957], ["F", "6i", 0.1151, 0.8849, 0.7868], ["F", "6i", 0.2217, 0.7783, 0.2402], ["F", "6i", 0.4457, 0.5543, 0.7631]]}}, "notes_on_the_results": {"notes": ["Through its 6 F, Mg shares edges with 3 Mg and 1 Zn, and corners with 4 Zn. Through its 6 F, Zn1 shares edges with 6 Mg. Through its 6 F, Zn2 shares corners with 12 Mg.", "No moments survive from a start with parallel spins.", "The band gap is indirect, from L to Γ. The least direct gap lies at Γ."]}, "run_times": {"relaxation_and_ground_state": ["The learned potential PET-MAD, first guess at the structure, which DFT may not use (27 atoms): 17 s on 4 vCPUs (AMD EPYC).", "r²SCAN single point (27 atoms, 36 k-points, spin-polarised): 16 s on 4 vCPUs (AMD EPYC).", "r²SCAN single point (27 atoms, 180 k-points): 7 s on 16 vCPUs (Intel Xeon).", "r²SCAN relaxation (27 atoms, 36 k-points, 5 steps): 6 s on 16 vCPUs (Intel Xeon).", "r²SCAN single point with band energies, 2 runs (27 atoms, 36 k-points): 8 s (bands at 26 k-points) and 13 s (bands at 65 k-points) on 16 vCPUs (AMD EPYC).", "Together these used 11 vCPU-minutes."]}}